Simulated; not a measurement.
{"formula": "Ba2CoGe2O7", "space_group": "P-42_1m", "property": "Raman spectrum", "method": {"name": "harmonic modes at Γ, from force constants by displacements in r²SCAN+U, and Born charges and Raman tensors by perturbation theory in PBEsol, with Placzek's formula for a powder's areas at 532 nm and 300 K, off resonance", "program": "The DFT code, with our own scripts for the modes, their symmetries and their areas", "known_error": "In our tests on 11 magnets with a gap, ten of them with a U, half of 62 measured Raman lines were met within 1.2%, and nine in ten within 3.8%."}, "notes": ["Strongest means of largest area. Widths aren't calculated, and a narrow line may stand taller.", "At third order the DFT code takes a magnet only in a GGA without a U, whose gap is usually far too narrow, and the response may then be several times too large. So the lines' areas, the permittivity and any longitudinal frequency are unsettled, and nothing that rests on them counts as a value.", "Only a few kinds of bond are examined in naming a mode's motion, so it may also stretch others.", "Scattering by magnons is left out.", "The remaining notes are on the crystal's structure and ground state.", "In our tests on oxides, the gap in r²SCAN with a U missed measured ones by 0.5 eV on average, and was about as often too wide as too narrow.", "r²SCAN+U can choose the wrong magnetic order, or give one to a crystal that really has none."], "caution": "Some of these results are doubtful; see the notes after them.", "structure": {"cell": {"a": 8.398, "c": 5.564}, "sites": [["Ba", "4e", 0.1653, 0.6653, 0.4923], ["Co", "2a", 0, 0, 0], ["Ge", "4e", 0.3592, 0.8592, 0.0397], ["O", "2c", 0, 0.5, 0.8411], ["O", "4e", 0.3616, 0.8616, 0.7297], ["O", "8f", 0.0795, 0.1843, 0.8123]], "relaxed_in": "r²SCAN+U (U = 2.3 eV on Co)", "starting_structure": "a measured one from the Crystallography Open Database"}, "values": {"lines_allowed_by_symmetry": 45, "strongest_line_cm-1": null, "strongest_line_percent_of_area": null, "strongest_line_efficiency_1e-9_per_cm_per_sr": null, "total_efficiency_1e-9_per_cm_per_sr": null, "lines": [{"frequency_cm-1": 53, "symmetry": "B1", "area_percent_of_strongest": null, "kinetic_energy_and_motion": "Ba 93%"}, {"frequency_cm-1": 66, "symmetry": "E", "area_percent_of_strongest": null, "kinetic_energy_and_motion": "Ba 60%, O 23%"}, {"frequency_cm-1": 90, "symmetry": "A1", "area_percent_of_strongest": null, "kinetic_energy_and_motion": "Ba 97%"}, {"frequency_cm-1": 92, "symmetry": "E", "area_percent_of_strongest": null, "kinetic_energy_and_motion": "Ba 66%, Ge 18%"}, {"frequency_cm-1": 103, "symmetry": "E", "area_percent_of_strongest": null, "kinetic_energy_and_motion": "Ba 41%, O 24%, Ge 20%"}, {"frequency_cm-1": 106, "symmetry": "A1", "area_percent_of_strongest": null, "kinetic_energy_and_motion": "Ba 83%"}, {"frequency_cm-1": 111, "symmetry": "E", "area_percent_of_strongest": null, "kinetic_energy_and_motion": "Ba 38%, Ge 33%, Co 15%"}, {"frequency_cm-1": 122, "symmetry": "B1", "area_percent_of_strongest": null, "kinetic_energy_and_motion": "Co 60%, O 35%"}, {"frequency_cm-1": 125, "symmetry": "B1", "area_percent_of_strongest": null, "kinetic_energy_and_motion": "Ge 41%, O 37%, Co 16%; turns Ge₂O₇ groups"}, {"frequency_cm-1": 128, "symmetry": "B2", "area_percent_of_strongest": null, "kinetic_energy_and_motion": "Ba 53%, Co 30%"}, {"frequency_cm-1": 146, "symmetry": "A1", "area_percent_of_strongest": null, "kinetic_energy_and_motion": "Ge 61%, O 35%; shifts Ge₂O₇ groups"}, {"frequency_cm-1": 147, "symmetry": "B2", "area_percent_of_strongest": null, "kinetic_energy_and_motion": "Ba 71%, Co 21%"}, {"frequency_cm-1": 151, "symmetry": "E", "area_percent_of_strongest": null, "kinetic_energy_and_motion": "O 74%, Ge 16%; bends Ge₂O₇ groups"}, {"frequency_cm-1": 157, "symmetry": "E", "area_percent_of_strongest": null, "kinetic_energy_and_motion": "Ge 37%, Ba 33%, O 29%"}, {"frequency_cm-1": 177, "symmetry": "B2", "area_percent_of_strongest": null, "kinetic_energy_and_motion": "Ge 35%, Ba 25%, Co 24%"}, {"frequency_cm-1": 180, "symmetry": "E", "area_percent_of_strongest": null, "kinetic_energy_and_motion": "O 57%, Co 29%"}, {"frequency_cm-1": 202, "symmetry": "A1", "area_percent_of_strongest": null, "kinetic_energy_and_motion": "O 51%, Ge 33%, Ba 15%; bends Ge₂O₇ groups"}, {"frequency_cm-1": 222, "symmetry": "E", "area_percent_of_strongest": null, "kinetic_energy_and_motion": "Co 60%, O 24%"}, {"frequency_cm-1": 224, "symmetry": "B2", "area_percent_of_strongest": null, "kinetic_energy_and_motion": "Ge 52%, O 47%; bends Ge₂O₇ groups"}, {"frequency_cm-1": 225, "symmetry": "B1", "area_percent_of_strongest": null, "kinetic_energy_and_motion": "O 99%; bends Ge₂O₇ groups"}, {"frequency_cm-1": 241, "symmetry": "A1", "area_percent_of_strongest": null, "kinetic_energy_and_motion": "O 99%; bends Ge₂O₇ groups"}, {"frequency_cm-1": 250, "symmetry": "E", "area_percent_of_strongest": null, "kinetic_energy_and_motion": "O 85%; bends Ge₂O₇ groups"}, {"frequency_cm-1": 273, "symmetry": "E", "area_percent_of_strongest": null, "kinetic_energy_and_motion": "O 74%, Co 20%; bends Ge₂O₇ groups"}, {"frequency_cm-1": 273, "symmetry": "B2", "area_percent_of_strongest": null, "kinetic_energy_and_motion": "O 85%; bends Ge₂O₇ groups"}, {"frequency_cm-1": 299, "symmetry": "B1", "area_percent_of_strongest": null, "kinetic_energy_and_motion": "O 65%, Ge 34%; bends Ge₂O₇ groups"}, {"frequency_cm-1": 307, "symmetry": "E", "area_percent_of_strongest": null, "kinetic_energy_and_motion": "O 76%, Ge 23%; bends Ge₂O₇ groups"}, {"frequency_cm-1": 358, "symmetry": "A1", "area_percent_of_strongest": null, "kinetic_energy_and_motion": "O 65%, Ge 35%; bends Ge₂O₇ groups"}, {"frequency_cm-1": 391, "symmetry": "E", "area_percent_of_strongest": null, "kinetic_energy_and_motion": "O 92%; bends Ge₂O₇ groups"}, {"frequency_cm-1": 398, "symmetry": "B1", "area_percent_of_strongest": null, "kinetic_energy_and_motion": "O 78%, Co 20%; bends Ge₂O₇ groups"}, {"frequency_cm-1": 405, "symmetry": "B2", "area_percent_of_strongest": null, "kinetic_energy_and_motion": "O 91%; bends Ge₂O₇ groups"}, {"frequency_cm-1": 413, "symmetry": "E", "area_percent_of_strongest": null, "kinetic_energy_and_motion": "O 73%, Co 18%; stretches Co–O"}, {"frequency_cm-1": 441, "symmetry": "A1", "area_percent_of_strongest": null, "kinetic_energy_and_motion": "O 82%, Ge 18%"}, {"frequency_cm-1": 461, "symmetry": "B2", "area_percent_of_strongest": null, "kinetic_energy_and_motion": "O 70%, Ge 24%; bends Ge₂O₇ groups"}, {"frequency_cm-1": 467, "symmetry": "E", "area_percent_of_strongest": null, "kinetic_energy_and_motion": "O 78%; bends Ge₂O₇ groups"}, {"frequency_cm-1": 487, "symmetry": "B2", "area_percent_of_strongest": null, "kinetic_energy_and_motion": "O 75%, Ge 23%; stretches Ge–O symmetrically"}, {"frequency_cm-1": 500, "symmetry": "A1", "area_percent_of_strongest": null, "kinetic_energy_and_motion": "O 80%, Ge 20%"}, {"frequency_cm-1": 686, "symmetry": "E", "area_percent_of_strongest": null, "kinetic_energy_and_motion": "O 89%; stretches Ge–O"}, {"frequency_cm-1": 690, "symmetry": "E", "area_percent_of_strongest": null, "kinetic_energy_and_motion": "O 84%, Ge 16%; stretches Ge–O antisymmetrically"}, {"frequency_cm-1": 701, "symmetry": "B1", "area_percent_of_strongest": null, "kinetic_energy_and_motion": "O 84%, Ge 16%; stretches Ge–O antisymmetrically"}, {"frequency_cm-1": 752, "symmetry": "B2", "area_percent_of_strongest": null, "kinetic_energy_and_motion": "O 92%; stretches Ge–O"}, {"frequency_cm-1": 759, "symmetry": "A1", "area_percent_of_strongest": null, "kinetic_energy_and_motion": "O 96%; stretches Ge–O symmetrically"}, {"frequency_cm-1": 759, "symmetry": "E", "area_percent_of_strongest": null, "kinetic_energy_and_motion": "O 82%, Ge 18%; stretches Ge–O antisymmetrically"}, {"frequency_cm-1": 763, "symmetry": "B2", "area_percent_of_strongest": null, "kinetic_energy_and_motion": "O 82%, Ge 18%; stretches Ge–O"}, {"frequency_cm-1": 776, "symmetry": "A1", "area_percent_of_strongest": null, "kinetic_energy_and_motion": "O 81%, Ge 19%; stretches Ge–O antisymmetrically"}, {"frequency_cm-1": 838, "symmetry": "E", "area_percent_of_strongest": null, "kinetic_energy_and_motion": "O 96%; stretches Ge–O antisymmetrically"}], "optical_modes_by_where_symmetry_allows_them": {"Raman": "10A1 + 7B1", "Raman and infrared": "10B2 + 18E", "neither Raman nor infrared": "6A2"}, "mean_electronic_permittivity_in_PBEsol": null}, "ground_state": {"method": "r²SCAN+U", "program": "dft", "energy_above_hull_meV_per_atom": 0, "magnetic_order": "antiferromagnetic"}, "notes_on_the_results": {"notes": ["Those differ slightly, which adds to the error of any difference between the runs, and can by itself fail a check.", "By the unsettled areas, the line of largest area, at 759 cm⁻¹ and of symmetry A1, has an efficiency of 474 × 10⁻⁹ per cm and steradian, and 45% of the area of all the transverse lines. Together, they have 1051 × 10⁻⁹ per cm and steradian.", "In the vibration at 759 cm⁻¹, with the largest move of an atom taken as 0.1 Å, the first-order changes of length include −0.01 to +0.10 Å for Ge–O (1.72 to 1.80 Å long, and changing most at 1.76), −0.07 Å for Co–O (1.98 Å long) and −0.04 to +0.01 Å for Ba–O (2.68 to 3.00 Å long, and changing most at 2.68).", "For the three strongest lines by the unsettled areas, the sites with at least 15% of the kinetic energy are: O3 (74%) and O2 (22%) in the A1 line at 759 cm⁻¹; O3 (44%), O1 (36%) and Ge (18%) in the A1 line at 441 cm⁻¹; O2 (52%) and O3 (28%) in the E line at 250 cm⁻¹. An element's sites are numbered in the structure's order.", "With a least direct gap of only 0.83 eV in PBEsol, the Raman strengths are rough, and in our test a gap of 1.2 eV gave ZnO the wrong strongest line. They grow fast as a gap narrows, so any error in the gap shows in them, and a laser of 2.33 eV that is near the real gap, or above it, gives other strengths, by resonance.", "Polar modes are given at their transverse frequencies, with only the Raman area that is scattered within about 15 cm⁻¹ of those. Their longitudinal and oblique waves scatter at other frequencies, up to 846 cm⁻¹, and are left out of the lines, the total and the shares.", "A separate calculation of its harmonic spectrum, by frozen waves, found no imaginary mode at its own wavevectors."]}, "run_times": {"this_property": ["r²SCAN+U finite-difference Γ-point phonons with their ground state (24 atoms, 54 k-points, spin-polarised): 37 min on 16 vCPUs (AMD EPYC).", "PBEsol single point (24 atoms, 24 k-points, spin-polarised): 18 s on 4 vCPUs (AMD EPYC).", "PBEsol DFPT Raman tensors and χ⁽²⁾ with their ground state (24 atoms, 36 k-points, 96-point k-mesh for the field's response in a reduced basis, spin-polarised): 22 min on 16 vCPUs (AMD EPYC).", "PBEsol single point, 2 runs (24 atoms, spin-polarised): 41 s (24 k-points) and 65 s (54 k-points) on 4 vCPUs (AMD EPYC).", "PBEsol single point (24 atoms, 175 k-points, spin-polarised): 42 s on 16 vCPUs (AMD EPYC).", "PBEsol DFPT permittivity and Born charges with their ground state (24 atoms, 54 k-points, 96-point k-mesh for the field's response in a reduced basis, spin-polarised): 6.1 min on 16 vCPUs (AMD EPYC).", "PBEsol single point with band energies, 3 runs (24 atoms, 175 k-points, spin-polarised): from 54 s (bands at 10 k-points) to 88 s (bands at 70 k-points) on 16 vCPUs (AMD EPYC), summing to 3.4 min.", "Together these used 19 vCPU-hours."]}}